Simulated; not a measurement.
{"title": "Diffusion of Ni through Re, by vacancies", "series": ["Guests in Re, on the host's site", "Ni in elemental metals, on the host's site"], "method": "Plane-wave PAW DFT in our DFT code, in a neutral periodic cell of the ideal crystal, of fixed size, at 0 K, with no zero-point energy or spin–orbit coupling. The learned potential PET-OMat-S 1.0 proposed starting structures, and gives none of the values. r²SCAN relaxed them with quicker settings: a 2×2×2 k-mesh, a smearing of 0.2 eV, coarser grids, larger cores for a host's late metals, and plane waves that fade out around 390 eV. r²SCAN's energies are single points at those structures, on a 6×6×5 mesh (interpolated from a coarser one) with that cutoff at 510 eV and a search for lower electronic and magnetic states, and are extrapolated from a smearing of 0.1 eV to none. PBEsol, RPBE and optB86b-vdW gave single points on the coarse mesh, with spin only where r²SCAN has moments and with those structures stretched to each one's own lattice, and take r²SCAN's correction for the mesh. As a second code, VASP repeated r²SCAN's single points on the coarse mesh, at 600 eV and with its own PAW datasets, and takes the same correction. It's left out where its run seems to have lost the guest's moment, or didn't converge.", "search": "The potential found 8 forms and tried 34 paths between them. r²SCAN then made 8 relaxations, screened the saddles that could matter by single points, and made 6 climbing-image elastic bands, from bent starts. No saddle's vibrations were calculated. The search allows one vacancy, within 5.0 Å of the guest, and at most one host atom on a wrong site, so it leaves out clusters of vacancies. This is diffusion through the perfect lattice, while in a real film grain boundaries are often much faster.", "definitions": "The migration barrier is the highest saddle of the lowest path found on which the guest can travel without end, over the defect's lowest form. The pair has to travel as a whole, so the vacancy must also get round the guest, or leave it and come back. A binding energy is positive where the two attract. The activation energies are the highest saddle over the lone guest on its site, with and without the cost of making the vacancy, and hold at low temperature while few guests are paired. But where a vacancy costs less than the binding energy, most guests on these sites are paired in equilibrium, so the one with equilibrium vacancies counts from the pair, and equals the migration barrier. Clusters aren't allowed for. A guest that prefers another sort of site has to pay that difference too. A removed host atom joins the host. A relaxation volume is by how much the defect would swell the crystal at a fixed shape (which the bulk modulus also assumes), and directions are on the conventional cell's three axes.", "known_errors": "Against measurements, the main method's activation energies were 7% off on average (0.23 eV, and at worst 32% too low, for Pt in Pt) for self-diffusion in 9 metals, and 6% off on average (0.22 eV, and at worst 17% too high, for Al in Zr) for 14 solutes in Ni, W, Ti and Zr. Differences between guests in one host were off by 0.28 eV, which is 74% of their mean size, and 10 of the 11 over 0.3 eV had the right sign. That misses our mark for the differences. The barrier wasn't checked apart from the other terms. In tests, a final mesh 1.6 times as dense moved 9 barriers by 0.01 eV on average (0.4% of their size, and 0.03 eV at most), and 21 vacancies' formation energies by 0.03 eV on average (1.4% of their size, and 0.13 eV at most). Cells of twice the size moved 14 barriers by 0.09 eV on average (3.0% of their size, and 0.39 eV at most), and 12 vacancies' formation energies by 0.07 eV on average (2.3% of their size, and 0.29 eV at most). VASP in our DFT code's place moved 7 barriers by 0.01 eV on average (0.3% of their size, and 0.02 eV at most), and 4 vacancies' formation energies by 0.01 eV on average (0.3% of their size, and 0.02 eV at most). The search can miss a lower path or form. Of 53 routes that a test searched again, twice as hard and with other potentials, 4 ended with a saddle or a resting form over 0.1 eV lower, and 2 with one that much higher, by up to 23% of the barrier. Binding energies are less sure in proportion. The denser mesh moved 7 of them by 0.03 eV on average (9% of their size, and 0.06 eV at most), and the larger cells moved 10 by 0.04 eV (10%, and 0.14 eV at most).", "host": {"name": "Re", "structure": "hexagonal close-packed", "space_group": "P6_3/mmc (194)", "r²SCAN lattice constants, Å": [2.759, 2.759, 4.46], "r²SCAN bulk modulus, GPa": 387, "supercell": "96 sites, at least 11.04 Å from their images"}, "values": {"migration barrier, eV": {"r²SCAN": 1.94, "PBEsol": 1.95, "RPBE": 1.79, "optB86b-vdW": 1.85}, "vacancy's formation energy, eV": {"r²SCAN": 3.25, "PBEsol": 3.49, "RPBE": 3.13, "optB86b-vdW": 3.34, "r²SCAN in VASP": 3.28}, "activation energy with equilibrium vacancies, eV": {"r²SCAN": 5.09, "PBEsol": 5.34, "RPBE": 4.84, "optB86b-vdW": 5.1}, "binding energy of the lowest pair, eV": {"r²SCAN": 0.1, "PBEsol": 0.1, "RPBE": 0.08, "optB86b-vdW": 0.09}, "activation energy at a fixed concentration of vacancies, eV": {"r²SCAN": 1.84, "PBEsol": 1.85, "RPBE": 1.71, "optB86b-vdW": 1.76}, "r²SCAN binding energy of a pair 4.78 Å apart, partly with the quicker settings, eV": 0.02, "the path's highest hop that moves the guest": {"in which": "the guest moves 2.86 Å", "its top over the lowest pair, eV": {"r²SCAN": 1.94, "PBEsol": 1.95, "RPBE": 1.77, "optB86b-vdW": 1.85}}, "directions": "That barrier is for travel within the (0 0 1) plane or any equivalent. A vacancy that goes further than 5.0 Å from the guest wasn't tried, and might open more directions at that barrier.", "migration barrier in all three dimensions (an upper bound), eV": {"r²SCAN": 2.04, "PBEsol": 2.01, "RPBE": 1.82, "optB86b-vdW": 1.92}, "agreement": "r²SCAN, PBEsol, RPBE and optB86b-vdW put the migration barrier from 1.79 to 1.95 eV, a spread of 8% of r²SCAN's value."}, "rates": {"about": "Each is log₁₀ of a rate in s⁻¹, as ν exp(−E/kT) with that functional's energy. ν is 4.3 THz, the frequency in a sine-shaped well of the limiting hop's r²SCAN height, length and mass. That leaves out the entropy and the number of equivalent hops, which can add two or more decades, and an error of 0.1 eV is 0.75 decades at 400 °C.", "one pair's passages over the highest saddle": {"100 °C": {"r²SCAN": -13.6, "PBEsol": -13.7, "RPBE": -11.5, "optB86b-vdW": -12.3}, "400 °C": {"r²SCAN": -1.9, "PBEsol": -1.9, "RPBE": -0.7, "optB86b-vdW": -1.2}, "800 °C": {"r²SCAN": 3.5, "PBEsol": 3.5, "RPBE": 4.2, "optB86b-vdW": 4.0}}, "one guest atom's, with equilibrium vacancies": {"100 °C": {"r²SCAN": -56.2, "PBEsol": -59.5, "RPBE": -52.7, "optB86b-vdW": -56.2}, "400 °C": {"r²SCAN": -25.5, "PBEsol": -27.4, "RPBE": -23.6, "optB86b-vdW": -25.5}, "800 °C": {"r²SCAN": -11.3, "PBEsol": -12.5, "RPBE": -10.1, "optB86b-vdW": -11.3}}}, "the lowest form, in r²SCAN": {"form": "The guest is on a site of Re, 0.01 Å from its centre. Empty site: Re (3.9 Å from the guest).", "guest's nearest atoms' distances, Å": {"Re": [2.69, 2.69, 2.69, 2.7, 2.7, 2.71, 2.71, 2.72, 2.72, 2.72, 2.72, 2.73]}, "guest's Bader charge, e": -0.19, "guest's Bader volume, Å³": 11.0, "guest's moment, μB": 0.0, "relaxation volume, Å³": -8.6, "atoms around the guest (x y z from it, Å)": "Re -1.36 -0.79 2.18; Re 0.02 1.58 -2.18; Re 1.37 -0.78 -2.18; Re 1.38 2.32 0.03; Re -1.35 -0.78 -2.21; Re 2.71 0.03 0.03; Re 0.06 1.59 2.19; Re 1.42 -0.74 2.19; Re -1.38 -2.35 0.00; Re -2.72 -0.02 0.00; Re -1.34 2.37 0.00; Re 1.38 -2.35 0.00"}, "the highest saddle, in r²SCAN": {"on a hop in which": "the guest moves 2.86 Å", "guest's nearest atoms' distances, Å": {"Re": [2.38, 2.47, 2.48, 2.53, 2.87, 2.88, 2.88, 2.88]}, "guest's Bader charge, e": -0.05, "guest's Bader volume, Å³": 12.7, "guest's moment, μB": 0.0, "relaxation volume, Å³": -5.6, "atoms around the guest (x y z from it, Å)": "Re -0.01 2.38 0.00; Re -0.01 -1.00 -2.26; Re -0.01 -1.00 2.27; Re -0.01 -2.53 0.00; Re -1.37 1.34 -2.14; Re -1.37 1.34 2.15; Re 1.36 1.35 -2.15; Re 1.36 1.35 2.15"}, "path": {"about": "Energies here are r²SCAN's with the quicker settings, over form A, which is the lowest with the final ones. These hops can be repeated without end, and each round advances the guest by 2.39 Å along [2 1 0] on average.", "forms": {"A": {"energy, eV": 0.0, "form": "The guest is on a site of Re, 0.01 Å from its centre. Empty site: Re (3.9 Å from the guest)."}, "B": {"energy, eV": 0.11, "form": "The guest is on a site of Re, 0.05 Å from its centre. Empty site: Re (2.8 Å from the guest)."}, "C": {"energy, eV": 0.23, "form": "The guest is on a site of Re, 0.05 Å from its centre. Empty site: Re (2.8 Å from the guest)."}}, "hops": [{"from": "B", "to": "C", "in which": "an atom of Re moves 2.58 Å", "top, eV": 1.78}, {"from": "C", "to": "C", "in which": "an atom of Re moves 2.67 Å", "top, eV": 1.95}, {"from": "C", "to": "B", "in which": "an atom of Re moves 2.58 Å", "top, eV": 1.78}, {"from": "B", "to": "B", "in which": "the guest moves 2.86 Å", "top, eV": 1.95}]}, "run_times": ["r²SCAN relaxation of the perfect supercell, in our DFT code (96 atoms): 49 s on 16 vCPUs (AMD EPYC).", "r²SCAN single points at the full cutoff, on the fine mesh with a search for lower electronic states, and on the coarse mesh, in our DFT code, 10 runs (95 to 96 atoms): 898 to 1,853 s each on 16 vCPUs (AMD EPYC, Intel Xeon).", "single points in PBEsol, RPBE, optB86b-vdW, in our DFT code, 4 runs (95 to 96 atoms): 229 to 1,603 s each on 8 vCPUs (AMD EPYC).", "relaxations of a reference crystal or molecule in each functional, in our DFT code, 4 runs (1 to 2 atoms): 7 to 18 s each on 8 vCPUs (AMD EPYC).", "a search for forms and paths with the learned potential PET-OMat-S 1.0, which only proposes structures (95 atoms): 195 s on 8 vCPUs (Intel Xeon).", "a stretch of the search for the lowest path, which is many r²SCAN relaxations and elastic bands, in our DFT code (95 atoms): 1,447 s on 16 vCPUs (AMD EPYC).", "a search for single sites' forms with the learned potential PET-OMat-S 1.0, which only proposes structures, 2 runs (95 to 96 atoms): 33 to 129 s each on 4 vCPUs (AMD EPYC).", "r²SCAN relaxations of one site, in our DFT code, 2 runs (95 to 96 atoms): 41 to 137 s each on 8 vCPUs (AMD EPYC)."]}